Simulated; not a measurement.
{"formula": "ThCuIn", "space_group": "F-43m", "property": "relaxed structure and formation energy", "method": {"name": "r²SCAN", "program": "our DFT code", "known_error": "On alloys and other crystals with few anions or none in our tests, it missed measured formation enthalpies by 0.05 eV per atom and volumes by 1.5% on average. Its competing phases and elements may have used any of our builds. Put on one zero, their energies agreed within 0.13 meV per atom in nine of ten, but about one magnetic run in fifty ended in another state."}, "notes": ["A learned potential took the relaxation's first steps, and DFT finished it. No distortion of lower symmetry was looked for, except any that an order of spins or orbitals brings, so the crystal may be unstable against one.", "The values with spin–orbit coupling rest on a further run, with no atom moved. All the others leave it out. In our tests on ThN and ThTe, the coupling raised the formation energy by 0.01 eV per atom in our DFT code, but by 0.06 and 0.03 in VASP.", "The hull is built from a list of measured and predicted phases of these elements, in the same method. Most of those were relaxed by a learned potential and then loosely by DFT, which in a few left the potential's cell as it was.", "In our tests the cohesive energies of 22 transition metals missed by 0.4 eV per atom on average, and a compound carries its elements' errors in proportion.", "In our tests the cohesive energies of Th to Cm missed by up to 1 eV per atom.", "The states at the Fermi level are averaged over about 0.1 eV.", "The formation energy is relative to fcc Th, fcc Cu and tetragonal In.", "Thorium has no stable isotope, so this crystal is radioactive."], "values": {"formation_energy_eV_per_atom": -0.39, "energy_above_hull_meV_per_atom": 0, "cohesive_energy_eV_per_atom": 4.47, "band_gap_eV": 0.0, "states_at_fermi_level_per_eV_per_atom": 0.1, "unenhanced_sommerfeld_coefficient_mJ_per_K2_per_mol_of_atoms": 0.24, "density_g_per_cm3": 9.25, "volume_Å3_per_atom": 24.56, "magnetic_order": "none", "formation_energy_with_spin_orbit_eV_per_atom": -0.403, "band_gap_with_spin_orbit_eV": 0.0, "states_at_fermi_level_with_spin_orbit_per_eV_per_atom": 0.1, "dimensions_of_bonding": 3, "is_polar": false, "nearest_neighbours_Å": {"Cu–In": 2.88, "Th–Cu": 2.88}, "neighbours": {"Th": "4 Cu at 2.88 Å and 6 In at 3.33 Å", "Cu": "4 In at 2.88 Å and 4 Th at 2.88 Å", "In": "4 Cu at 2.88 Å and 6 Th at 3.33 Å"}, "lowest_mixture_of_other_formulas": [{"formula": "ThCu2In", "space_group": "P6_3/mmc", "share_of_atoms": 0.4, "formation_energy_eV_per_atom": -0.308, "structure_is_from": "OQMD"}, {"formula": "Th2Cu2In", "space_group": "Cmmm", "share_of_atoms": 0.333, "formation_energy_eV_per_atom": -0.304, "structure_is_from": "OQMD"}, {"formula": "Th3In5", "space_group": "Cmcm", "share_of_atoms": 0.267, "formation_energy_eV_per_atom": -0.49, "structure_is_from": "the Materials Project"}], "energy_above_that_mixture_meV_per_atom": -35}, "structure": {"cell": {"a": 6.655}, "sites": [["Th", "4a", 0, 0, 0], ["Cu", "4c", 0.25, 0.25, 0.25], ["In", "4b", 0.5, 0.5, 0.5]], "relaxed_in": "r²SCAN", "before_relaxation": {"source": "a calculated one from the Open Quantum Materials Database", "space_group": "F-43m", "cell": {"a": 6.642}, "sites": [["Th", "4a", 0, 0, 0], ["Cu", "4c", 0.25, 0.25, 0.25], ["In", "4b", 0.5, 0.5, 0.5]]}}, "notes_on_the_results": {"notes": ["Another structure of this formula, one built by analogy with a form of CeCuIn, in space group P-62m, lies 33 meV per atom above the crystal.", "The relaxed crystal is itself among the listed phases, one from OQMD.", "No lower state came from starting with parallel spins.", "It has no gap, as the valence and conduction bands overlap, by at least 0.29 eV.", "With spin–orbit coupling it has no gap, as the valence and conduction bands overlap by at least 0.18 eV. Without it there is none, as they overlap by at least 0.29 eV. The two overlaps come from different k-points, so a change in them needn't all be the coupling's."]}, "run_times": {"relaxation_and_ground_state": ["The learned potential PET-MAD, first guess at the structure, which DFT may not use (3 atoms): 20 s on 4 vCPUs (AMD EPYC).", "Our DFT code, r²SCAN single point, 4 runs (3 atoms): from 6 s (432 k-points, light settings) to 8 s (432 k-points, spin-polarised, light settings) on 4 vCPUs (Intel Xeon), summing to 29 s.", "Our DFT code, r²SCAN relaxation, 2 runs (3 atoms): 10 s (8×8×8 k-mesh, 4 steps) and 17 s (14×14×14 k-mesh, 2 steps) on 4 vCPUs (Intel Xeon).", "Our DFT code, r²SCAN single point with band energies, 4 runs (3 atoms, 9×9×9 k-mesh): from 7 s (bands at 12 k-points) to 22 s (bands at 333 k-points) on 4 vCPUs (Intel Xeon), summing to 53 s.", "Our DFT code, r²SCAN single point with density of states (3 atoms, 12×12×12 k-mesh): 12 s on 4 vCPUs (Intel Xeon).", "Our DFT code, r²SCAN+SOC single point with density of states (3 atoms, 12×12×12 k-mesh): 21 s on 16 vCPUs (Intel Xeon).", "Our DFT code, r²SCAN+SOC single point with band energies (3 atoms, 12×12×12 k-mesh, bands at 9 k-points): 29 s on 4 vCPUs (Intel Xeon).", "Together these used 17 vCPU-minutes."]}}